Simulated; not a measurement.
{"formula": "Sr2Sb2O2Se3", "space_group": "C2/m", "property": "point defect", "of": {"defect": "N on Se's site", "site": ["Se", "4i", 0.3686, 0, 0.2966]}, "method": {"name": "r²SCAN supercell at one k-point, searched from several starting structures in PBEsol, relaxed in VASP, given its energies by single points in our DFT code, corrected for its size, and set against HSE06's band edges", "program": "VASP 6.6.1 for the supercells' structures, with our DFT code for their energies, our DFT code for the band edges and the permittivity, and pydefect 0.10.1 for the correction", "known_error": "Twenty-four acceptors' levels were 0.26 eV from measured ones on average, and mostly too deep; formation energies were 0.5 eV off for Schottky and Frenkel pairs, nearly all in halides, and a like calculation of neutral oxygen vacancies was 0.8 eV off. All those tests but the oxygen vacancies' had VASP's energies for the supercells, and not our DFT code's. The cells weren't relaxed again in our DFT code, which would usually change the energies only slightly."}, "notes": ["N₂ and O₂ are taken as no richer than at 1000 K and 1 bar, and all else is at 0 K.", "Only the nearest neighbours are listed, so longer bonds may be left out.", "The remaining notes are on the crystal's structure and ground state.", "A measured crystal that otherwise matches it is reported with a distortion to a lower symmetry, which the calculated one lacks."], "caution": "Some of these results are doubtful; see the notes after them.", "structure": {"cell": {"a": 13.394, "b": 4.036, "c": 9.561, "beta": 123.43}, "sites": [["Sr", "4i", 0.1021, 0, 0.3938], ["Sb", "4i", 0.3082, 0, 0.8553], ["O", "4i", 0.3137, 0, 0.6547], ["Se", "2a", 0, 0, 0], ["Se", "4i", 0.3686, 0, 0.2966]], "relaxed_in": "r²SCAN", "starting_structure": "a calculated one from the Alexandria database"}, "values": {"host_band_gap_eV": 1.16, "stable_charges": [0, -1], "transition_levels": [{"charges": "0/-1", "above_valence_band_eV": 0.0, "below_conduction_band_eV": 1.16, "kind": "shallow acceptor"}], "formation_energy_with_fermi_level_at_valence_band_top_eV": {"0": 3.03, "-1": 3.03}, "formation_energy_with_fermi_level_in_mid_gap_eV": 2.45, "growth_for_these_energies": {"favours_the_defect": "most", "chemical_potentials_from_elements_at_0_K_eV": {"N": -1.03, "Se": -0.6}, "in_equilibrium_with": ["N₂ gas at 1000 K and 1 bar", "elemental Sb", "solid SrSe from the Materials Project", "solid SrSb₂O₄ (structure by analogy)"]}}, "ground_state": {"method": "r²SCAN", "program": "our DFT code", "energy_above_hull_meV_per_atom": 0, "magnetic_order": "none"}, "notes_on_the_results": {"notes": ["By its imaginary polar vibration the perfect crystal would distort at 0 K, and these numbers are for the undistorted form.", "Charges from +1 to −1 were calculated, in a supercell of 54 atoms whose images lie 10.1 Å apart. There, at one mean-value k-point, away from Γ, VASP relaxed eleven defect structures with PBEsol, and then, with r²SCAN, the best at each charge that the defect held. A relaxation stops, often at its first step in the second functional, once it is predicted to gain under 4 meV more in the first or 8 meV in the second, and that gain is counted. One that runs out of steps may have up to 50 meV left. The size correction (after Kumagai and Oba) uses a static permittivity taken as 9 to over 200 by axis. In our DFT code's perturbation theory with r²SCAN a polar vibration is imaginary, at 20i cm⁻¹, so the crystal has no static permittivity of its own, and that vibration is taken as real and very soft. Of two sites it is on the one that is lowest at a charge of −1, by 0.03 eV in PBEsol. Its other charges were started only there, and on another site its levels may differ.", "Aligned by the mean electrostatic potential, HSE06's valence-band top lies 0.16 eV below r²SCAN's, and its conduction-band bottom 0.07 eV above r²SCAN's, whose gap is 0.93 eV with the supercell's settings. These values leave out spin–orbit coupling, which narrows the ground state's gap by 0.06 eV. Unless it is said below, a deep level stays put while those edges move, so its depth changes by that edge's shift.", "The formation energies and levels are from single points in our DFT code with r²SCAN, at the same k-point, on the structures that VASP relaxed: the perfect cell's and the defect's at charges of +1, 0 and −1. The elements' energies are our DFT code's too, as the chemical potentials are. The structures, the spins, the orbitals that decide which states count and the band masses are VASP's. So are r²SCAN's own gap and band edges above.", "The level (0/−1) is shallow: no deeper state of its hole was found by a search that began in PBEsol, and a hydrogen-like model with a calculated band mass of 0.37 free-electron masses binds it by under 0.01 eV.", "At a charge of −1, it has 2 Sb at 2.03 Å, 2 O at 3.00 Å and 2 Sr at 3.49 Å, where Se had 2 Sb at 2.83 Å, 4 Sr at 3.39 to 3.42 Å and 2 O at 3.39 Å (of which 2 Sr are now 3.84 Å away), and lies 0.5 Å off the site.", "With the Fermi level at the valence-band top, the formation energy is 6.54 eV at a charge of +1. By these runs that charge is never stable, and in a larger cell the defect may not keep it.", "The remaining notes are on the crystal's structure and ground state.", "Without spin–orbit coupling, a narrow gap in r²SCAN of a compound of Sb, Te, Hg or Tl can be too wide as well as too narrow."]}, "run_times": {"this_property": ["Our DFT code, r²SCAN single point (9 atoms, 48 k-points): 8 s on 4 vCPUs (Intel Xeon).", "Our DFT code, HSE06 single point with band energies (9 atoms, 81 k-points, bands at 6 k-points): 87 s on 16 vCPUs (AMD EPYC).", "Our DFT code, r²SCAN single point with band energies (9 atoms, 108 k-points, bands at 4 k-points): 9 s on 4 vCPUs (AMD EPYC).", "Our DFT code, r²SCAN DFPT Γ-point phonons, permittivity and Born charges with their ground state (9 atoms, 108 k-points, 375-point k-mesh for the density and further k-points of its own for the field's response): 7.3 min on 16 vCPUs (Intel Xeon).", "Our DFT code, r²SCAN DFPT Γ-point phonons with their ground state (9 atoms, 432 k-points): 4.2 min on 16 vCPUs (Intel Xeon).", "pydefect, finite-size charge corrections, 10 runs: 3 to 4 s each on 4 vCPUs (AMD EPYC), summing to 35 s.", "Our DFT code, r²SCAN single point, 4 runs (54 atoms, 1 k-point): from 28 s (charged cell) to 68 s on 4 vCPUs (Intel Xeon), summing to 3.1 min.", "Its runs, timed or not, include those on the perfect crystal, and any on an element, but not those behind its hull of competing phases."]}}